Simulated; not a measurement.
{"formula": "SrPdRuO6", "space_group": "P312", "property": "magnetic ground state among collinear orders", "method": {"name": "r²SCAN", "program": "dft", "known_error": "On oxides and halides that come out as metals without a U in our tests, it told rightly whether a magnet has a net moment or is an antiferromagnet in 25 of 44, and gave moments to 32 of 38 that have no magnetic order. Its competing phases and elements may have used one too. Put on one zero, their energies agreed within 0.13 meV per atom in nine of ten, but about one magnetic run in fifty ended in another state."}, "notes": ["The moments are spins alone, and a site's is that within a sphere whose radius is about 0.4 of its atom's shortest bond. That holds only a third to three quarters of a 4d or 5d ion's spin.", "The polarisation is averaged over about 0.1 eV.", "Without a U, r²SCAN can turn an insulating oxide or halide with moments into a metal.", "r²SCAN can give a metal moments that are too large, or that the real one lacks, and can choose the wrong order."], "caution": "Some of these results are doubtful; see the notes after them.", "structure": {"cell": {"a": 5.193, "c": 5.308}, "sites": [["Sr", "1a", 0, 0, 0], ["Pd", "1d", "1/3", "2/3", 0.5], ["Ru", "1f", "2/3", "1/3", 0.5], ["O", "6l", 0.3824, 0.0092, 0.7015]], "relaxed_in": "r²SCAN", "starting_structure": "a calculated one from the Alexandria database"}, "values": {"magnetic_order": "ferromagnetic", "kind_of_order_is_decided_in_this_method": true, "net_moment_μB_per_formula_unit": 2.0, "magnetisation_T": 0.19, "site_moments_μB": {"Ru": 1.04, "O": [0.13, 0.09, 0.04]}, "spin_polarisation_at_fermi_level_percent": 100, "whole_band_gap_of_the_insulating_spin_eV": 1.05, "list_of_orders": [{"order": "parallel spins", "energy_meV_per_magnetic_atom": 0}, {"order": "spins opposed in none of the Ru–Ru pairs at 5.18 Å and all at 5.31 Å", "energy_meV_per_magnetic_atom": 5.8}, {"order": "spins opposed in all of the Ru–Ru pairs at 5.18 Å and all at 5.31 Å", "energy_meV_per_magnetic_atom": 9.7}, {"order": "spins opposed in all of the Ru–Ru pairs at 5.18 Å and none at 5.31 Å", "energy_meV_per_magnetic_atom": 14.6}]}, "ground_state": {"method": "r²SCAN", "program": "dft", "energy_above_hull_meV_per_atom": 42}, "notes_on_the_results": {"notes": ["By their coarse meshes of k-points, the list's energies can be several meV off.", "This is the lowest state found from 22 collinear starts. The list's distances and energies, per Ru, are from rougher runs with fewer k-points, on one structure close to the final one. With the two compared states relaxed and with the full k-points, the best other state lies 5.9 meV per Ru higher. The list leaves out further states, from +15.1 up.", "A distortion to a lower symmetry strains the crystal by up to 0.9% and shifts atoms by up to 0.03 Å, which is averaged out in the structure that is given. Before that averaging, Ru has 6 O (2 at 1.89, 2 at 1.92 and 2 at 1.93 Å).", "It is a half-metal, with its gap in the minority spin.", "The ground state leaves out spin–orbit coupling, which is strong on Ru, and can change or remove the moments, and with them the order and any gap."]}}